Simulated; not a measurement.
{"material": "amorphous Zr₀.₉Ti₀.₁O₂ on monolayer MoSe₂", "family": "amorphous insulators on monolayer channels", "design": {"channel": "MoSe2", "host": "Zr", "guest": "Ti", "share": 0.1, "nitrogen": 0}, "what": "one cell of amorphous Zr₀.₉Ti₀.₁O₂", "formula": "Ti3Zr30O66", "method": "Quenched from the melt with the learned potential PET-MAD, which also gave the vibrations, and relaxed with its cell in r²SCAN (our DFT code). The gap with vibrations is from one snapshot, so its difference from the gap at rest is noisy. A gap is at Γ. It passes over one filled level for every 20 anions, and up to as many empty ones that are spread over fewer than ten atoms. The optical permittivity is from r²SCAN in VASP.", "check_against_measurements": {"summary": "This method failed its check, against 20 barriers for holes by photoemission on MoS₂ and WS₂ of one or more layers. A change of insulator was 1.31 eV off (root mean square), where 0.5 was allowed and predicting no change gives 1.28. The values were 1.0 eV off, and the worst, one each of TiO₂ and ZnO, 2.5 eV. Three changes of channel on silica were 0.95 eV off, against 0.57. Six conduction edges by internal photoemission were from 0.4 eV too low to 1.4 eV too high. These figures are from before hydrogen was tethered to the anions in the melt. The channel's gap, which the barrier for electrons subtracts, is unchecked, as are the density, the permittivity and the bonds.", "properties": {}}, "caveats": ["By our own rule, a cell is partly crystallised if its cations' strongest Bragg peak is over half a perfect crystal's. Glassy ones have 0.15 to 0.4 of it, and some lie between.", "The hybrid's gaps of these glasses can miss those of real films by about 2 eV either way. Silica's is 9.9 eV against a measured 8.9 (Afanas'ev and Stesmans, 2000)."], "quench_ps": 14.1, "partly_crystallised": false, "density_g_cm3": 5.217, "optical_permittivity_zz": 4.618, "gap_ev": {"r2scan": 3.908, "hse06": 5.14, "dielectric_dependent_pbe0": 5.58, "dielectric_dependent_pbe0_with_vibrations": 5.108}, "cations": {"Ti": {"anions_around": 5.667, "median_bond_angstrom": 1.995}, "Zr": {"anions_around": 6.6, "median_bond_angstrom": 2.134}}, "largest_force_left_ev_angstrom": 0.059, "structure_from_learned_potential": {"lattice_angstrom": [[10.771, 0.0, 0.0], [0.0, 10.771, 0.0], [0.0, 0.0, 10.771]], "sites_fractional": [["O", 0.0814, 0.0485, 0.1192], ["Zr", 0.1122, 0.1981, 0.541], ["Zr", 0.4315, 0.9204, 0.1518], ["O", 0.2102, 0.8748, 0.4398], ["O", 0.5207, 0.0315, 0.5115], ["O", 0.3419, 0.2353, 0.9106], ["O", 0.7551, 0.3633, 0.3641], ["Zr", 0.3386, 0.2266, 0.7249], ["O", 0.2301, 0.9445, 0.7915], ["O", 0.7768, 0.9784, 0.6384], ["Zr", 0.0508, 0.5471, 0.491], ["O", 0.6347, 0.7538, 0.9143], ["O", 0.8266, 0.1182, 0.4083], ["O", 0.4406, 0.7153, 0.3905], ["O", 0.344, 0.0179, 0.3083], ["Zr", 0.9548, 0.7366, 0.1297], ["O", 0.3665, 0.8337, 0.9535], ["O", 0.9589, 0.2143, 0.6781], ["Zr", 0.1523, 0.8573, 0.6224], ["O", 0.0236, 0.8283, 0.2667], ["O", 0.4167, 0.4146, 0.2143], ["Zr", 0.9219, 0.3785, 0.7591], ["O", 0.1633, 0.702, 0.7472], ["O", 0.8054, 0.0359, 0.9015], ["Zr", 0.6339, 0.7432, 0.3128], ["O", 0.4471, 0.0485, 0.7914], ["O", 0.3455, 0.8448, 0.6197], ["O", 0.4214, 0.6785, 0.7669], ["Zr", 0.4382, 0.2083, 0.4409], ["O", 0.8343, 0.9715, 0.1404], ["Zr", 0.1476, 0.9659, 0.2848], ["Zr", 0.9242, 0.1267, 0.0463], ["O", 0.5068, 0.2399, 0.6212], ["O", 0.9737, 0.5551, 0.1445], ["O", 0.0223, 0.5145, 0.6805], ["O", 0.4087, 0.4074, 0.7711], ["O", 0.8638, 0.5875, 0.4618], ["Zr", 0.7384, 0.889, 0.9959], ["O", 0.6645, 0.7046, 0.5152], ["O", 0.9214, 0.5197, 0.9045], ["O", 0.7321, 0.4553, 0.0965], ["Zr", 0.9293, 0.0366, 0.7427], ["Zr", 0.2862, 0.554, 0.7296], ["O", 0.0932, 0.1438, 0.35], ["O", 0.8863, 0.7826, 0.9517], ["Zr", 0.6211, 0.6122, 0.0367], ["Zr", 0.7157, 0.0376, 0.2845], ["O", 0.5324, 0.3005, 0.0486], ["Zr", 0.6901, 0.5036, 0.4815], ["Zr", 0.5048, 0.1402, 0.9613], ["O", 0.9694, 0.3024, 0.1781], ["Zr", 0.2859, 0.6776, 0.0369], ["O", 0.2905, 0.6205, 0.2048], ["O", 0.2065, 0.326, 0.106], ["Zr", 0.9854, 0.6845, 0.8175], ["O", 0.5891, 0.0013, 0.063], ["O", 0.2354, 0.5267, 0.9233], ["O", 0.7773, 0.8623, 0.3774], ["O", 0.2785, 0.3039, 0.4045], ["O", 0.2481, 0.8625, 0.1501], ["Zr", 0.1439, 0.3256, 0.2727], ["Zr", 0.3529, 0.392, 0.0219], ["O", 0.3496, 0.0526, 0.042], ["Zr", 0.6062, 0.0535, 0.6737], ["O", 0.7538, 0.7323, 0.1464], ["Ti", 0.8954, 0.432, 0.0576], ["O", 0.059, 0.0231, 0.59], ["Zr", 0.6179, 0.6803, 0.7283], ["Zr", 0.5992, 0.3551, 0.2322], ["O", 0.4477, 0.5601, 0.0142], ["Ti", 0.3963, 0.8676, 0.7832], ["Zr", 0.3515, 0.5363, 0.3574], ["Zr", 0.5988, 0.3809, 0.7516], ["O", 0.03, 0.7348, 0.5253], ["O", 0.6438, 0.5258, 0.8581], ["O", 0.1535, 0.5031, 0.3382], ["O", 0.5689, 0.5231, 0.6248], ["Zr", 0.1895, 0.9596, 0.978], ["O", 0.1076, 0.7597, 0.9906], ["O", 0.8105, 0.6893, 0.71], ["Zr", 0.8444, 0.7844, 0.5419], ["O", 0.5671, 0.87, 0.7178], ["O", 0.003, 0.3436, 0.4416], ["O", 0.518, 0.7487, 0.1441], ["O", 0.2913, 0.1262, 0.5649], ["Ti", 0.8775, 0.2573, 0.3324], ["O", 0.6255, 0.5552, 0.2997], ["O", 0.5636, 0.177, 0.2987], ["O", 0.0407, 0.0612, 0.8968], ["O", 0.775, 0.1939, 0.1845], ["O", 0.1846, 0.3159, 0.6794], ["O", 0.5179, 0.3878, 0.4208], ["O", 0.2559, 0.5577, 0.542], ["Zr", 0.4004, 0.892, 0.447], ["O", 0.9047, 0.2896, 0.9377], ["O", 0.557, 0.9196, 0.3031], ["O", 0.7679, 0.3938, 0.6557], ["O", 0.6283, 0.2002, 0.8179], ["O", 0.9783, 0.8541, 0.724]]}, "structure_after_r2scan": {"lattice_angstrom": [[10.758, 0.187, -0.2], [0.187, 10.752, -0.207], [-0.2, -0.207, 10.844]], "sites_fractional": [["O", 0.0795, 0.0546, 0.1189], ["Zr", 0.0941, 0.1905, 0.5497], ["Zr", 0.4338, 0.9276, 0.1512], ["O", 0.2111, 0.8813, 0.4373], ["O", 0.5139, 0.0232, 0.518], ["O", 0.3413, 0.2575, 0.9117], ["O", 0.77, 0.3566, 0.369], ["Zr", 0.334, 0.2361, 0.7241], ["O", 0.2252, 0.9473, 0.7889], ["O", 0.7686, 0.9735, 0.6328], ["Zr", 0.0519, 0.5435, 0.497], ["O", 0.6325, 0.7461, 0.9216], ["O", 0.8388, 0.1064, 0.4009], ["O", 0.4345, 0.7073, 0.3847], ["O", 0.3457, 0.0207, 0.311], ["Zr", 0.9393, 0.7482, 0.1332], ["O", 0.3671, 0.8421, 0.9518], ["O", 0.9403, 0.2029, 0.6737], ["Zr", 0.1512, 0.851, 0.6155], ["O", 0.0289, 0.8382, 0.2618], ["O", 0.437, 0.4294, 0.2204], ["Zr", 0.947, 0.3748, 0.7628], ["O", 0.1655, 0.7085, 0.7435], ["O", 0.7961, 0.0381, 0.8912], ["Zr", 0.6323, 0.7355, 0.3145], ["O", 0.4318, 0.0612, 0.7853], ["O", 0.3485, 0.8462, 0.6179], ["O", 0.4251, 0.6874, 0.7681], ["Zr", 0.4483, 0.2071, 0.4383], ["O", 0.8348, 0.9585, 0.1291], ["Zr", 0.1509, 0.9703, 0.2814], ["Zr", 0.9214, 0.1298, 0.0418], ["O", 0.5133, 0.2338, 0.6196], ["O", 0.969, 0.5659, 0.1432], ["O", 0.0256, 0.5225, 0.6862], ["O", 0.4079, 0.4071, 0.7468], ["O", 0.8633, 0.5843, 0.4739], ["Zr", 0.7313, 0.8945, 0.9777], ["O", 0.6598, 0.708, 0.5147], ["O", 0.9293, 0.5179, 0.9035], ["O", 0.7377, 0.4505, 0.0937], ["Zr", 0.9227, 0.0309, 0.7374], ["Zr", 0.2936, 0.5639, 0.733], ["O", 0.0896, 0.1481, 0.3523], ["O", 0.8814, 0.7795, 0.9515], ["Zr", 0.621, 0.6072, 0.0376], ["Zr", 0.7218, 0.0242, 0.2801], ["O", 0.5295, 0.2955, 0.0628], ["Zr", 0.6934, 0.501, 0.4862], ["Zr", 0.4928, 0.1449, 0.9629], ["O", 0.9663, 0.3028, 0.1768], ["Zr", 0.2928, 0.6849, 0.0374], ["O", 0.2779, 0.5981, 0.1869], ["O", 0.2044, 0.3348, 0.1158], ["Zr", 0.9924, 0.6838, 0.8214], ["O", 0.5867, 0.0019, 0.0621], ["O", 0.2356, 0.5356, 0.9174], ["O", 0.7818, 0.8509, 0.3759], ["O", 0.3037, 0.3208, 0.3792], ["O", 0.2535, 0.8642, 0.1487], ["Zr", 0.1421, 0.3239, 0.2783], ["Zr", 0.3489, 0.4032, 0.0418], ["O", 0.3426, 0.0609, 0.0424], ["Zr", 0.6013, 0.055, 0.6809], ["O", 0.7444, 0.7277, 0.1507], ["Ti", 0.9012, 0.436, 0.0571], ["O", 0.0538, 0.0153, 0.5892], ["Zr", 0.6218, 0.6801, 0.7354], ["Zr", 0.6124, 0.3488, 0.2377], ["O", 0.4485, 0.5571, 0.0052], ["Ti", 0.3926, 0.8748, 0.7853], ["Zr", 0.3412, 0.5338, 0.3529], ["Zr", 0.6074, 0.378, 0.7453], ["O", 0.0305, 0.7342, 0.5131], ["O", 0.6438, 0.5226, 0.8592], ["O", 0.1448, 0.505, 0.3382], ["O", 0.5747, 0.5254, 0.6262], ["Zr", 0.1849, 0.9589, 0.975], ["O", 0.1104, 0.7703, 0.9815], ["O", 0.8085, 0.6902, 0.7153], ["Zr", 0.8422, 0.7801, 0.5458], ["O", 0.572, 0.8795, 0.7462], ["O", 0.0103, 0.3442, 0.4498], ["O", 0.5021, 0.744, 0.1438], ["O", 0.2828, 0.1523, 0.5553], ["Ti", 0.8855, 0.2446, 0.3282], ["O", 0.6393, 0.5481, 0.3041], ["O", 0.5745, 0.1678, 0.3018], ["O", 0.0312, 0.0538, 0.8962], ["O", 0.7786, 0.1844, 0.1846], ["O", 0.1533, 0.3027, 0.7036], ["O", 0.5405, 0.377, 0.4256], ["O", 0.2542, 0.5545, 0.5454], ["Zr", 0.3997, 0.8871, 0.446], ["O", 0.9161, 0.2883, 0.9364], ["O", 0.5602, 0.9164, 0.3038], ["O", 0.7782, 0.3929, 0.6669], ["O", 0.616, 0.2045, 0.8267], ["O", 0.9735, 0.8467, 0.714]]}, "run_times": ["r²SCAN and HSE06 on the channel in our DFT code, 2 runs (3 to 12 atoms): 10 to 58 s each on 16 vCPUs (AMD EPYC).", "melt, quench and vibrations of the glass with PET-MAD, 6 runs (99 atoms): 1,673 to 2,534 s each on 4 vCPUs (AMD EPYC, Intel Xeon).", "r²SCAN relaxation of the glass in our DFT code, 6 runs (99 atoms): 88 to 442 s each on 16 vCPUs (AMD EPYC, Intel Xeon).", "levels of the glass in our DFT code, once with HSE06 and twice with dielectric-dependent PBE0, 6 runs (99 atoms): 208 to 513 s each on 16 vCPUs (AMD EPYC, Intel Xeon).", "melt and quench of the film with PET-MAD, 16 runs (132 atoms): 1,542 to 2,679 s each on 4 vCPUs (AMD EPYC).", "relaxation of the sheet on the film with PET-MAD and D3, 16 runs (168 atoms): 608 to 863 s each on 4 vCPUs (AMD EPYC).", "r²SCAN+rVV10 relaxation of the stack in our DFT code, 16 runs (168 atoms): 90 to 227 s each on 16 vCPUs (AMD EPYC, Intel Xeon)."]}